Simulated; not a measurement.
{"formula": "Y3NiGa10", "space_group": "Pmmm", "property": "relaxed structure and formation energy", "method": {"name": "r²SCAN", "program": "dft", "known_error": "On alloys and other crystals with few anions or none in our tests, it missed measured formation enthalpies by 0.05 eV per atom and volumes by 1.5% on average. Its competing phases and elements may have used any of our builds. Put on one zero, their energies agreed within 0.13 meV per atom in nine of ten, but about one magnetic run in fifty ended in another state."}, "notes": ["A learned potential took the relaxation's first steps, and DFT finished it. No distortion of lower symmetry was looked for, except any that an order of spins or orbitals brings, so the crystal may be unstable against one.", "The hull is built from a list of measured and predicted phases of these elements, in the same method. Most of those were relaxed by a learned potential and then loosely by DFT, which in a few left the potential's cell as it was.", "In our tests the cohesive energies of 22 transition metals missed by 0.4 eV per atom on average, and a compound carries its elements' errors in proportion.", "The states at the Fermi level are averaged over about 0.1 eV.", "A label such as Y1 counts that element's sites, in the structure's order.", "The formation energy is relative to hcp Y (ferromagnetic in r²SCAN, unlike the real metal; the moments lower that metal by about 40 meV per Y atom), ferromagnetic fcc Ni and α-Ga.", "Our list of phases has no other structure of this formula, so none was compared."], "values": {"formation_energy_eV_per_atom": -0.593, "energy_above_hull_meV_per_atom": 0, "cohesive_energy_eV_per_atom": 3.84, "band_gap_eV": 0.0, "states_at_fermi_level_per_eV_per_atom": 0.22, "unenhanced_sommerfeld_coefficient_mJ_per_K2_per_mol_of_atoms": 0.52, "density_g_per_cm3": 6.5, "volume_Å3_per_atom": 18.67, "magnetic_order": "none", "dimensions_of_bonding": 3, "is_polar": false, "nearest_neighbours_Å": {"Ga–Ga": 2.38, "Ni–Ga": 2.45, "Y–Ga": 3.1}, "neighbours": {"Y1": "12 Ga (4 at 3.14 and 8 at 3.18 Å)", "Y2": "14 Ga at 3.10 to 3.28 Å", "Ni": "8 Ga (4 at 2.45 and 4 at 2.46 Å) [cube]", "Ga1 and Ga5": "2 Ni at 2.45 to 2.46 Å, 7 Ga (3 at 2.57 to 2.61 and 4 at 2.94 Å) and 2 Y at 3.25 to 3.27 Å", "Ga2 and Ga4": "3 Ga at 2.38 to 2.41 Å and 6 Y at 3.14 to 3.28 Å", "Ga3": "5 Ga (1 at 2.38, 2 at 2.57 and 2 at 2.58 Å) and 4 Y at 3.10 Å"}, "shortest_distances_of_other_pairs_Å": {"Y–Ni": 3.81}, "lowest_mixture_of_other_formulas": [{"formula": "YGa2", "space_group": "P6/mmm", "share_of_atoms": 0.517, "formation_energy_eV_per_atom": -0.773, "structure_is_from": "the Materials Project"}, {"formula": "Y2NiGa12", "space_group": "P4/nbm", "share_of_atoms": 0.315, "formation_energy_eV_per_atom": -0.402, "structure_is_by_analogy": true}, {"formula": "Ni3Ga7", "space_group": "R-3m", "share_of_atoms": 0.168, "formation_energy_eV_per_atom": -0.337, "structure_is_from": "our own calculations"}], "energy_above_that_mixture_meV_per_atom": -9}, "structure": {"cell": {"a": 4.138, "b": 4.181, "c": 15.108}, "sites": [["Y", "1a", 0, 0, 0], ["Y", "2r", 0, 0.5, 0.2478], ["Ni", "1g", 0, 0.5, 0.5], ["Ga", "2q", 0, 0, 0.4144], ["Ga", "2s", 0.5, 0, 0.1563], ["Ga", "2s", 0.5, 0, 0.3136], ["Ga", "2t", 0.5, 0.5, 0.0796], ["Ga", "2t", 0.5, 0.5, 0.4135]], "relaxed_in": "r²SCAN", "before_relaxation": {"source": "a calculated one, made by putting other elements into a structure from the Materials Project or the Crystallography Open Database and relaxing it with the learned potential PET-OMat", "space_group": "Pmmm", "cell": {"a": 4.172, "b": 4.24, "c": 15.177}, "sites": [["Y", "1a", 0, 0, 0], ["Y", "2r", 0, 0.5, 0.2487], ["Ni", "1g", 0, 0.5, 0.5], ["Ga", "2q", 0, 0, 0.4144], ["Ga", "2s", 0.5, 0, 0.1556], ["Ga", "2s", 0.5, 0, 0.3135], ["Ga", "2t", 0.5, 0.5, 0.0798], ["Ga", "2t", 0.5, 0.5, 0.4135]]}}, "notes_on_the_results": {"notes": ["The relaxed crystal is itself among the listed phases, one built by analogy with a form of Pr₃NiGa₁₀.", "No moments survive from a start with parallel spins."]}, "run_times": {"relaxation_and_ground_state": ["The learned potential PET-OMat, first guess at the structure, which DFT may not use (14 atoms): 10 s on 4 vCPUs (AMD EPYC).", "r²SCAN single point, 2 runs (14 atoms): 14 s (140 k-points, light settings) and 20 s (32 k-points, spin-polarised) on 4 vCPUs (AMD EPYC).", "r²SCAN single point, 2 runs (14 atoms): 10 s (140 k-points, spin-polarised, light settings) and 13 s (360 k-points) on 16 vCPUs (AMD EPYC).", "r²SCAN relaxation (14 atoms, 140 k-points, 5 steps): 11 s on 16 vCPUs (AMD EPYC).", "r²SCAN single point with band energies (14 atoms, 168 k-points, bands at 174 k-points): 14 s on 16 vCPUs (AMD EPYC).", "Together these used 16 vCPU-minutes."]}}